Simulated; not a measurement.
{"formula": "Sr6Rh2Au", "space_group": "P-31m", "property": "Mössbauer parameters", "of": {"nucleus": "197Au"}, "method": {"name": "r²SCAN", "program": "dft", "known_error": "Those of linear gold(I) were 11 to 38% too small, and those of square-planar gold(III) up to 1.9 mm/s off, most of all where the measured one is near zero."}, "notes": ["Spin–orbit coupling is left out, which can move the gradients at and beside Au. In our tests it moved some heavy elements' by next to nothing, and Bi's in Bi₂Se₃ by over half.", "The line was fitted to shifts from −1.47 to +2.45 mm/s, so one outside that range may be further off."], "values": {"sites": {"Au": {"isomer_shift_mm_per_s": null, "quadrupole_splitting_mm_per_s": -0.12, "Vzz_1e21_V_per_m2": -1.14, "asymmetry": 0, "Vzz_axis": "along c"}}}, "structure": {"cell": {"a": 7.41, "c": 7.168}, "sites": [["Sr", "6k", 0.3441, 0, 0.2317], ["Rh", "2c", "1/3", "2/3", 0], ["Au", "1b", 0, 0, 0.5]], "relaxed_in": "r²SCAN", "starting_structure": "a calculated one from the Alexandria database"}, "ground_state": {"method": "r²SCAN", "program": "dft", "energy_above_hull_meV_per_atom": 42, "magnetic_order": "none"}, "notes_on_the_results": {"notes": ["The parameters are for atoms at rest. Velocities are for the γ ray of 77.3 keV. The splitting has the sign of eQVzz, for the ground level's tabulated quadrupole moment Q of +547 mb (Stone, IAEA, INDC(NDS)-0833, 2021).", "At Au the isomer shift comes out as +8.00 mm/s.", "By Löwdin's projections in the DFT code, Au's d orbitals hold 9.72 electrons, and dxy + dx²−y² − (dxz + dyz)/2 − dz² is +0.01, with z along the axis of Vzz. These counts move charge from anions to cations, so they compare only between sites with like neighbours, and to about 0.03 electron. A positive imbalance makes Vzz more positive, but uneven p orbitals, which aren't counted, often outweigh it.", "The isomer shift is against a source in Pt, from the density at the nucleus by a straight line that is fitted to the measured shifts of 12 sites. It misses those by nearly a fifth of their range, so the shift isn't given as a value."]}, "run_times": {"this_property": ["r²SCAN single point with electric field gradients (9 atoms, 1,452 k-points): 3.0 min on 4 vCPUs (Intel Xeon).", "r²SCAN single point with electric field gradients on a coarser k-mesh as a check (9 atoms, 9×9×9 k-mesh): 94 s on 4 vCPUs (Intel Xeon).", "r²SCAN single point (9 atoms, 7×7×7 k-mesh): 25 s on 4 vCPUs (AMD EPYC).", "Together these used 20 vCPU-minutes."]}}